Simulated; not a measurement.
{"formula": "La2InF2", "space_group": "I4/mmm", "property": "orbital make-up of the electronic states", "method": {"name": "r²SCAN, with Löwdin's projections of the states", "program": "our DFT code", "known_error": "In our tests on 61 crystals, our DFT code and VASP agreed within 0.05 eV on a centre and 1 point on a share nine times in ten, but another choice of orbitals often changes a share by 10 to 60% of itself, and typically moves a centre by 0.1 eV, or by 0.3 for an early metal's d and 0.7 for a metal's p."}, "notes": ["Our DFT code projects the states on free atoms' orbitals, made orthogonal by Löwdin's method, and our own script averages over energy, so counts and shares are approximate.", "A shell's centre is the mean energy of the middle 80% of its filled states, over all its element's atoms, and its marks are the means around their 10% and 90% points. Its count includes its share of the bonds, so a formally empty shell has one too.", "What a shell has below the lowest energy that is counted, as in the 2s bands of N, O and F, is left out, so its count can be short.", "Energies are from the Fermi level, and states are counted down to −12 eV, or −17 for In 5s. A shell may have gaps between its marks, so its centre is a mean and needn't be a level. Weight in a distant band can pull a mark far out, and the centre too.", "Densities of states are of both spins, and are converged to about 5%, except beside narrow peaks and in dips. Those at the Fermi level are averaged over about 0.1 eV, so beside a steep edge they take in its tail.", "The rest of the states lies in shells that aren't named, such as most elements' outer s, or in no orbital, as between the atoms. Most metals' empty p shells aren't projected on, so their neighbours' counts and shares take in part of that weight.", "The d shell of La is wide enough to take in part of the neighbours' states, so its weight in the filled states and at the Fermi level can be too high.", "The f shell of La is empty in the free atom, so its count is mixed in from other states, and its weight in the filled states and at the Fermi level depends much on the projection.", "These states are calculated without spin–orbit coupling, which would split In 5p."], "structure": {"cell": {"a": 3.966, "c": 14.385}, "sites": [["La", "4e", 0, 0, 0.3614], ["In", "2a", 0, 0, 0], ["F", "4d", 0, 0.5, 0.25]], "relaxed_in": "r²SCAN", "starting_structure": "a calculated one from the Alexandria database"}, "values": {"filled_shells": {"La 5d": {"electrons_per_atom": 1.6, "centre_eV": -2.93, "lower_mark_eV": -8.4, "upper_mark_eV": -0.3}, "La 4f": {"electrons_per_atom": 0.2, "centre_eV": -2.59, "lower_mark_eV": -8.3, "upper_mark_eV": -0.2}, "In 5s": {"electrons_per_atom": 1.2, "centre_eV": -5.27, "lower_mark_eV": -5.9, "upper_mark_eV": -4.6}, "In 5p": {"electrons_per_atom": 2.3, "centre_eV": -1.28, "lower_mark_eV": -2.5, "upper_mark_eV": -0.5}, "F 2p": {"electrons_per_atom": 5.5, "centre_eV": -8.12, "lower_mark_eV": -8.7, "upper_mark_eV": -7.5}}, "states_at_the_fermi_level_per_eV_per_atom": 0.39, "mean_states_per_eV_per_atom_in_ranges_from_the_fermi_level": {"−1.5 to 0 eV": 0.48, "−0.3 to 0 eV": 0.32, "0 to 0.3 eV": 0.4, "0 to 1.5 eV": 1.66}, "shares_at_the_fermi_level_percent": {"La 5d": 69, "In 5p": 14, "La 4f": 11, "F 2p": 2, "In 5s": 1, "the rest": 4}, "states_at_the_fermi_level_per_eV_per_atom_of_its_element": {"La 5d": 0.68, "La 4f": 0.11, "In 5s": 0.012, "In 5p": 0.28, "F 2p": 0.019}}, "ground_state": {"method": "r²SCAN", "program": "our DFT code", "energy_above_hull_meV_per_atom": 28, "magnetic_order": "none"}, "notes_on_the_results": {"notes": ["Within 1.5 eV of the Fermi level the density of states, per eV and atom and averaged over about 0.1 eV, is highest (8.16) at the upper end of that range. Within 1.5 eV of the Fermi level it is lowest (0.18) at +0.55 eV."]}, "run_times": {"this_property": ["Our DFT code, r²SCAN single point with density of states (5 atoms, 9×9×9 k-mesh, 17×17×17 k-mesh for the density of states): 7 s on 16 vCPUs (AMD EPYC)."]}}